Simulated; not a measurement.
{"material": "amorphous Si₆₁Y₃₉ oxynitride with 20% N", "nominal_atomic_percent": {"N": 12.43, "O": 49.71, "Si": 23.1, "Y": 14.77}, "how_its_cells_were_made": "The learned potential PET-MAD-S 1.6 cooled 6 melts of about 102 atoms (starting temperature 3900 to 4300 K) at 85 to 94 K/ps, with its pressure corrected to DFT's, to 45% of their starting temperature, and then to 300 K in a few ps. VASP, in r²SCAN+rVV10 without spin, then relaxed each glass's atoms and volume at 0 K. Springs kept the hot anions from pairing. So fast a quench leaves more disorder than a real glass has, and the composition may really crystallise or unmix.", "cell": "Number 1 of 6. One cell's values scatter about the glass's.", "atoms_in_the_cell": {"N": 13, "O": 51, "Si": 24, "Y": 15}, "structure": {"method": "A learned potential's quench, last relaxed in r²SCAN+rVV10 by our DFT code.", "cubic_cell_side_angstrom": 11.135, "positions_angstrom": {"N": [[7.87, 4.35, 0.29], [3.3, 5.87, 10.04], [10.92, 0.63, 8.89], [1.17, 6.01, 1.22], [9.16, 2.57, 10.22], [9.37, 5.56, 7.67], [5.04, 8.61, 8.78], [0.94, 4.3, 3.29], [4.01, 5.56, 6.76], [9.1, 9.63, 8.46], [4.98, 0.29, 1.43], [4.42, 5.69, 3.82], [5.06, 4.27, 0.75]], "O": [[2.12, 1.96, 7.48], [0.82, 5.9, 8.29], [6.67, 5.89, 2.21], [1.77, 8.39, 7.16], [0.21, 4.63, 6.02], [6.6, 1.93, 0.06], [10.95, 3.38, 8.34], [8.96, 1.41, 7.73], [3.71, 11.05, 7.86], [7.48, 8.22, 9.77], [2.3, 0.75, 9.88], [4.92, 10.96, 10.09], [2.39, 6.96, 5.03], [0.48, 0.4, 0.41], [3.15, 10.64, 3.17], [0.85, 9.45, 9.82], [1.98, 2.94, 5.09], [4.16, 2.39, 9.03], [5.75, 8.09, 3.13], [2.69, 0.46, 5.45], [7.84, 1.46, 4.46], [7.07, 3.31, 2.57], [10.16, 10.64, 6.29], [6.85, 3.77, 9.09], [1.42, 9.37, 4.64], [9.86, 5.93, 2.79], [4.24, 6.66, 1.38], [5.71, 8.95, 0.38], [3.15, 9.49, 0.46], [4.87, 7.8, 5.59], [4.4, 2.34, 6.22], [0.75, 0.56, 3.61], [10.33, 2.72, 4.6], [10.47, 3.72, 1.41], [3.12, 2.03, 2.33], [5.74, 10.18, 4.82], [7.0, 6.39, 7.59], [10.92, 7.67, 5.7], [9.39, 0.58, 2.08], [2.15, 3.27, 0.42], [10.98, 9.23, 1.77], [5.9, 6.49, 10.45], [10.17, 5.09, 10.4], [5.25, 1.39, 3.71], [7.44, 8.31, 5.26], [9.86, 7.66, 10.07], [8.4, 5.79, 5.14], [8.85, 9.83, 0.3], [8.89, 9.56, 3.16], [7.22, 3.99, 6.34], [6.25, 10.71, 7.65]], "Si": [[10.03, 2.1, 8.83], [10.9, 4.86, 7.56], [0.03, 5.22, 2.2], [5.88, 8.11, 10.17], [5.94, 8.62, 4.65], [4.55, 5.75, 11.13], [0.55, 3.65, 4.77], [3.96, 6.38, 5.3], [1.96, 10.82, 4.23], [8.94, 9.0, 10.05], [4.09, 0.77, 2.77], [5.27, 6.6, 2.7], [9.52, 3.92, 0.11], [3.09, 1.26, 8.56], [1.37, 8.07, 5.6], [4.59, 10.16, 0.4], [9.77, 11.05, 7.79], [0.85, 11.08, 10.05], [2.82, 1.96, 6.02], [7.99, 5.44, 6.68], [9.62, 10.09, 1.77], [4.97, 10.33, 8.59], [6.62, 4.43, 1.47], [7.46, 2.97, 10.34]], "Y": [[2.95, 4.61, 2.35], [3.27, 7.03, 8.15], [7.09, 8.65, 7.39], [7.04, 1.1, 2.22], [10.94, 8.0, 8.09], [9.31, 7.55, 4.13], [1.37, 8.32, 0.66], [8.22, 5.95, 9.63], [4.22, 2.18, 0.1], [6.06, 0.91, 5.67], [8.31, 3.7, 4.35], [9.79, 0.46, 4.4], [1.33, 4.87, 10.38], [0.86, 1.94, 1.8], [5.22, 3.96, 7.56]]}}, "density": {"method": "The volume that VASP's r²SCAN+rVV10 gave after the learned potential's quench.", "known_error": "It was 4% from the measured density (root mean square) in 45 oxide glasses and dense films.", "g_per_cm3": 3.62}, "thermal_conductivity": {"method": "Calculated by the harmonic theory of Allen and Feldman, in r²SCAN+rVV10 without spin, by our plane-wave PAW DFT code. That relaxed the cell's atoms again at its volume, to 0.003 eV/Å, and found its force constants by perturbation theory, at 500 eV and Γ. They were interpolated to 4×4×4 wavevectors, with the long-ranged forces of the Born charges. A mode's diffusivity sums its couplings to the others by the heat flux, and we gave that sum's delta function a Gaussian's standard deviation of 1.3 meV, which is four spacings of the lower half of the modes. The modes have Bose–Einstein statistics, and the structure is frozen at every temperature. Anharmonicity, the long free paths of sound waves, any electrons' heat and a film's interfaces are left out.", "known_error": "It usually reads low, and it failed its check on films. For about 55 bulk oxide glasses at room temperature, it gave a median 0.8 of the measured value, and 0.65 to 1.1 for eight in ten. About a quarter of those were measured as diffusivities, which we multiplied by our own heat capacities. For 19 oxide and nitride films the median was 0.8 too, but that range was 0.5 to 1.6, and it predicted the changes between one laboratory's films no better than assuming none. In–Zn and In–Ga–Zn oxides read 0.45 to 0.75, and no oxide of Hf or Zr could be checked. Other temperatures are nearly unchecked, and the cold values can be much lower still, as Si₃N₄'s was at 100 K.", "cautions": ["Some of these results are doubtful; see the notes after them."], "at_300_k_w_per_m_k": 0.772, "along_x_y_and_z_at_300_k_w_per_m_k": [0.73, 0.729, 0.855], "by_temperature_w_per_m_k": {"100 K": 0.42, "150 K": 0.558, "200 K": 0.653, "250 K": 0.721, "300 K": 0.772, "400 K": 0.841, "500 K": 0.883, "600 K": 0.911}, "notes_on_the_results": {"cautions": ["In this cell, some interpolated modes away from Γ are imaginary, and are left out."]}}, "dielectric_response": {"method": "Perturbation theory in r²SCAN+rVV10 by our DFT code, on a shifted 2×2×2 mesh, with the ions' part from the harmonic modes at Γ. One soft mode can dominate that part in a cell.", "known_error": "These weren't themselves checked against measurements. In 356 oxide cells both constants were a median 2% above those of a method in VASP, whose static constant erred by about 25% against measured oxides. That one was 1.6 to 1.8 times too high for five of nine films with much La or Zr, and only 0.4 to 0.6 of the four highest measured constants, those of Nb₂O₅, SrTa₂O₆, LaLuO₃ and a bismuth borate.", "electronic_dielectric_constant": 3.21, "static_dielectric_constant": 10.7, "mean_born_charges_e": {"N": -2.3, "O": -1.96, "Si": 3.19, "Y": 3.56}}, "run_times": ["r²SCAN+rVV10 relaxation, perturbation theory with a field and Allen–Feldman sums in our DFT code (103 atoms): 481 s on 16 vCPUs (AMD EPYC)."]}